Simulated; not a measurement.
{"formula": "SnP", "space_group": "I4mm", "property": "orbital make-up of the electronic states", "method": {"name": "r²SCAN, with Löwdin's projections of the states", "program": "our DFT code", "known_error": "In our tests on 61 crystals, our DFT code and VASP agreed within 0.05 eV on a centre and 1 point on a share nine times in ten, but another choice of orbitals often changes a share by 10 to 60% of itself, and typically moves a centre by 0.1 eV, or by 0.3 for an early metal's d and 0.7 for a metal's p."}, "notes": ["Our DFT code projects the states on free atoms' orbitals, made orthogonal by Löwdin's method, and our own script averages over energy, so counts and shares are approximate.", "A shell's centre is the mean energy of the middle 80% of its filled states, over all its element's atoms, and its marks are the means around their 10% and 90% points. Its count includes its share of the bonds, so a formally empty shell has one too.", "Energies are from the Fermi level, and states are counted down to −17 eV. A shell may have gaps between its marks, so its centre is a mean and needn't be a level. Weight in a distant band can pull a mark far out, and the centre too.", "Densities of states are of both spins, and are converged to about 5%, except beside narrow peaks and in dips. Those at the Fermi level are averaged over about 0.1 eV, so beside a steep edge they take in its tail.", "The rest of the states lies in shells that aren't named, such as most elements' outer s, or in no orbital, as between the atoms.", "These states are calculated without spin–orbit coupling, which would split Sn 5p.", "The remaining notes are on the crystal's structure and ground state.", "The measured crystal that matches it was made under high pressure, and may be only metastable at normal pressure.", "A real form can lie above another if it is made at high pressure or temperature. DFT can also misrank two forms, as r²SCAN puts rutile above anatase, and hcp Co above bcc."], "caution": "The crystal's structure or ground state is in some doubt; see the notes after the results.", "structure": {"cell": {"a": 3.835, "c": 6.092}, "sites": [["Sn", "2a", 0, 0, 0], ["P", "2a", 0, 0, 0.4282]], "relaxed_in": "r²SCAN", "starting_structure": "a measured one from the Crystallography Open Database"}, "values": {"filled_shells": {"Sn 5s": {"electrons_per_atom": 1.5, "centre_eV": -7.14, "lower_mark_eV": -12.1, "upper_mark_eV": -1.6}, "Sn 5p": {"electrons_per_atom": 2.1, "centre_eV": null, "lower_mark_eV": null, "upper_mark_eV": -1.2}, "P 3p": {"electrons_per_atom": 3.7, "centre_eV": -3.66, "lower_mark_eV": -7.6, "upper_mark_eV": -1.4}}, "states_at_the_fermi_level_per_eV_per_atom": 0.24, "mean_states_per_eV_per_atom_in_ranges_from_the_fermi_level": {"−1.5 to 0 eV": 0.29, "−0.3 to 0 eV": 0.24, "0 to 0.3 eV": 0.26, "0 to 1.5 eV": 0.33}, "shares_at_the_fermi_level_percent": {"P 3p": 34, "Sn 5p": 33, "Sn 5s": 24, "the rest": 10}, "states_at_the_fermi_level_per_eV_per_atom_of_its_element": {"Sn 5s": 0.11, "Sn 5p": 0.16, "P 3p": 0.16}}, "ground_state": {"method": "r²SCAN", "program": "our DFT code", "energy_above_hull_meV_per_atom": 41, "magnetic_order": "none"}, "notes_on_the_results": {"notes": ["Part of Sn 5p lies far down, among the s bands, which pull its lower mark down to −11.7 eV, and can pull its centre too, which comes out at −4.81 eV, so neither is given as a value.", "Within 1.5 eV of the Fermi level the density of states, per eV and atom and averaged over about 0.1 eV, is highest (0.58) at +1.00 eV. It stays above half of that from +0.48 to +1.28 eV. Within 1.5 eV of the Fermi level it is lowest (0.15) at +1.45 eV.", "The remaining notes are on the crystal's structure and ground state.", "The crystal lies 41 meV per atom above another structure of this formula, one from our own calculations in space group P-3."]}, "run_times": {"this_property": ["Our DFT code, r²SCAN single point with density of states (2 atoms, 12×12×12 k-mesh, 22×22×22 k-mesh for the density of states): 12 s on 4 vCPUs (AMD EPYC)."]}}